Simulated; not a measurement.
{"formula": "FeCoAl2", "space_group": "P4/mmm", "property": "relaxed structure and formation energy", "method": {"name": "r²SCAN", "program": "dft", "known_error": "On magnetic metals in our tests, it missed measured formation enthalpies by 0.08 eV per atom and volumes by 2% on average. Its competing phases and elements may have used one too. Put on one zero, their energies agreed within 0.13 meV per atom in nine of ten, but about one magnetic run in fifty ended in another state."}, "notes": ["A learned potential took the relaxation's first steps, and DFT finished it. No distortion of lower symmetry was looked for, except any that an order of spins or orbitals brings, so the crystal may be unstable against one.", "The hull is built from a list of measured and predicted phases of these elements, in the same method. Most of those were relaxed by a learned potential and then loosely by DFT, which in a few left the potential's cell as it was.", "In our tests the cohesive energies of 22 transition metals missed by 0.4 eV per atom on average, and a compound carries its elements' errors in proportion.", "The states at the Fermi level are averaged over about 0.1 eV.", "The formation energy is relative to ferromagnetic bcc Fe, ferromagnetic fcc Co (lower in r²SCAN than its usual form) and fcc Al.", "r²SCAN puts the magnetic metals Cr, Fe and Co too low in energy beside many of their compounds, so one that has been made can seem unstable, most of all where that element is among its competing phases. In our tests, the formation energies of CoSb, Co₂P, Zr₂Co, HfCo₂, FeGe, FeSi and Cr₃Si lay about 0.1 to 0.2 eV per atom above measured ones, but those of Pt's alloys with Cr or Fe (CrPt₃, FePt, FePt₃ and Fe₃Pt) lay about as far below.", "r²SCAN can give a metal moments that are too large, or that the real one lacks, and can choose the wrong order."], "values": {"formation_energy_eV_per_atom": -0.376, "energy_above_hull_meV_per_atom": 15, "cohesive_energy_eV_per_atom": 4.52, "band_gap_eV": 0.0, "states_at_fermi_level_per_eV_per_atom": 0.26, "unenhanced_sommerfeld_coefficient_mJ_per_K2_per_mol_of_atoms": 0.62, "density_g_per_cm3": 5.86, "volume_Å3_per_atom": 11.95, "magnetic_order": "antiferromagnetic", "kind_of_order_is_decided_in_this_method": true, "net_moment_μB_per_formula_unit": 0.0, "dimensions_of_bonding": 3, "is_polar": false, "nearest_neighbours_Å": {"Co–Al": 2.45, "Fe–Al": 2.56}, "neighbours": {"Fe": "8 Al at 2.56 Å and 4 Fe at 2.78 Å", "Co": "8 Al at 2.45 Å and 4 Co at 2.78 Å", "Al": "4 Co at 2.45 Å, 4 Fe at 2.56 Å and 4 Al at 2.78 Å"}, "shortest_distances_of_other_pairs_Å": {"Fe–Co": 3.09}, "lowest_mixture_of_other_formulas": [{"formula": "CoAl", "space_group": "Pm-3m", "share_of_atoms": 0.5, "formation_energy_eV_per_atom": -0.537, "structure_is_from": "the Materials Project"}, {"formula": "Fe3Al4", "space_group": "C2/m", "share_of_atoms": 0.35, "formation_energy_eV_per_atom": -0.251, "structure_is_by_analogy": true}, {"formula": "Fe2Al", "space_group": "P-3m1", "share_of_atoms": 0.15, "formation_energy_eV_per_atom": -0.227, "structure_is_from": "Alexandria"}], "energy_above_that_mixture_meV_per_atom": 15}, "structure": {"cell": {"a": 2.781, "c": 6.177}, "sites": [["Fe", "1a", 0, 0, 0], ["Co", "1b", 0, 0, 0.5], ["Al", "2h", 0.5, 0.5, 0.2642]], "relaxed_in": "r²SCAN", "before_relaxation": {"source": "a calculated one from the Alexandria database", "space_group": "P4/mmm", "cell": {"a": 2.857, "c": 5.735}, "sites": [["Fe", "1a", 0, 0, 0], ["Co", "1b", 0, 0, 0.5], ["Al", "2h", 0.5, 0.5, 0.2492]]}}, "notes_on_the_results": {"notes": ["Another structure of this formula, one from the Materials Project in space group I4/mmm, lies 10 meV per atom above the crystal.", "Its electrons could fill whole bands, but these overlap the next by at least 0.75 eV."]}, "run_times": {"relaxation_and_ground_state": ["The learned potential PET-OMat, first guess at the structure, which DFT may not use (4 atoms): 10 s on 4 vCPUs (AMD EPYC).", "r²SCAN single point, 11 runs (spin-polarised): from 8 s (4 atoms, 810 k-points, light settings) to 98 s (8 atoms, 500 k-points, light settings) on 4 vCPUs (AMD EPYC), summing to 7.6 min.", "r²SCAN relaxation, 3 runs (4 atoms, spin-polarised): from 16 s (768 k-points, 6 steps) to 22 s (810 k-points, 6 steps) on 4 vCPUs (AMD EPYC), summing to 58 s.", "r²SCAN relaxation, 13 runs (spin-polarised): from 8 s (8 atoms, 384 k-points, 4 steps) to 23 s (16 atoms, 200 k-points, 6 steps) on 16 vCPUs (AMD EPYC), summing to 2.7 min.", "r²SCAN single point, 29 runs: from 5 s (4 atoms, 968 k-points, light settings) to 26 s (8 atoms, 484 k-points, spin-polarised, light settings) on 4 vCPUs (AMD EPYC), summing to 5.3 min.", "r²SCAN single point, 4 runs (16 atoms, spin-polarised): from 11 s (256 k-points, light settings) to 39 s (504 k-points) on 16 vCPUs (AMD EPYC), summing to 74 s.", "r²SCAN single point with band energies (8 atoms, 968 k-points, bands at 209 k-points, spin-polarised): 6 s on 16 vCPUs (AMD EPYC).", "Together these used 2.0 vCPU-hours."]}}